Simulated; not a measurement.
{"formula": "KCu2TcCl8", "space_group": "P-1", "property": "a calculation that gave no result", "of": {"calculation": "a fit to the energies of spin orders", "settings": {"transition": "Néel"}}, "method": {"name": "a fit to the energies of spin orders, for the crystal as relaxed in r²SCAN+U+rVV10 (U = 3 eV on Cu)", "program": "The DFT code for the ground state"}, "notes": ["The remaining notes are on the crystal's structure and ground state.", "r²SCAN+U+rVV10 can choose the wrong magnetic order, or give one to a crystal that really has none."], "caution": "The crystal's structure or ground state is in some doubt; see the notes after the results.", "structure": {"cell": {"a": 5.985, "b": 6.431, "c": 8.12, "alpha": 72.26, "beta": 81.04, "gamma": 83.64}, "sites": [["K", "1a", 0, 0, 0], ["Cu", "2i", 0.4898, 0.5144, 0.8114], ["Tc", "1g", 0, 0.5, 0.5], ["Cl", "2i", 0.0879, 0.513, 0.7739], ["Cl", "2i", 0.1628, 0.8314, 0.3614], ["Cl", "2i", 0.352, 0.3013, 0.4575], ["Cl", "2i", 0.5027, 0.7726, 0.9527]], "relaxed_in": "r²SCAN+U+rVV10 (U = 3 eV on Cu)", "starting_structure": "a calculated one from the Alexandria database"}, "ground_state": {"method": "r²SCAN+U+rVV10", "program": "dft", "energy_above_hull_meV_per_atom": 49, "magnetic_order": "antiferromagnetic"}, "notes_on_the_results": {"notes": ["The calculation in r²SCAN+U+rVV10 (U = 3 eV on Cu) gave no ordering temperature. The couplings were to be fitted to the energies of collinear orders. 16 runs were made, in cells of up to 24 atoms, of which 2 are left out, for moments that changed their sizes or directions. The k-meshes have 36 to 75 points. That leaves too few to fix the couplings, so there are no values. Spins that turn over or change size with their order don't follow a Heisenberg model.", "The remaining notes are on the crystal's structure and ground state.", "The crystal has moments on Tc, which has no U, and in our tests on such compounds the gap in r²SCAN+U+rVV10 was typically a third of HSE06's."]}, "run_times": {"this_calculation": ["r²SCAN+U+rVV10 single point, 16 runs (spin-polarised): from 19 s (12 atoms, 75 k-points) to 1.9 min (24 atoms, 40 k-points) on 16 vCPUs (Intel Xeon), summing to 9.8 min."]}}